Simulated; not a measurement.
{"formula": "Hf3ZrGa2", "space_group": "Fmm2", "property": "surface energy and work function", "of": {"face": "(1 1 1)", "terminations": ["Hf, with Ga at 0.40 Å, Hf at 0.80 Å and Hf at 2.09 Å beneath it as cut", "Zr, with Ga at 0.40 Å beneath it as cut"]}, "method": {"name": "r²SCAN on a slab", "program": "dft", "known_error": "In our r²SCAN tests, work functions were 0.2 eV too low on average and up to 0.7 (37 faces of 16 crystals), and five elements' mean surface energies within 21% of measurement; compounds' are untested."}, "notes": ["The surface stress is rough: in our test on one face of a metal, it went from 0.8 to 1.9 N/m with the mesh and the thickness.", "The cut breaks 17.5 Hf–Zr (2.89 to 3.58 Å), 14.0 Hf–Hf (3.21 to 3.57 Å), 10.5 Hf–Ga (2.85 to 2.87 Å), 3.5 Ga–Ga (2.66 Å) and 3.5 Zr–Ga (2.86 Å) bonds per nm², for the two new faces together.", "The slab's two sides differ, so its energy and stress are their means, and any pair of numbers is in the order of the terminations.", "The slab is bare and stoichiometric. A learned potential (PET-OMat) chose its cut and starting positions, from which r²SCAN relaxed it, with its middle held. A reconstruction may have been missed, and no other thickness was tried.", "The values leave out spin–orbit coupling."], "values": {"mean_surface_energy_J_per_m2": 1.93, "work_function_eV": [3.72, 3.58], "mean_tensile_surface_stress_averaged_over_directions_N_per_m": 2.1, "outer_atoms_move_out_from_slab_middle_A": [{"Hf": -0.23}, {"Zr": -0.15}]}, "structure": {"cell": {"a": 5.315, "b": 9.48, "c": 9.417}, "sites": [["Hf", "4a", 0, 0, 0], ["Hf", "8c", 0, 0.155, 0.3474], ["Zr", "4a", 0, 0, 0.693], ["Ga", "8b", 0.25, 0.25, 0.0971]], "relaxed_in": "r²SCAN", "starting_structure": "a calculated one from the Open Quantum Materials Database", "slab": {"atoms": 24, "thickness_A": 16.6, "surface_cell": {"a": 5.41, "b": 5.43, "gamma": 76.1}}}, "ground_state": {"method": "r²SCAN", "program": "dft", "energy_above_hull_meV_per_atom": 4, "magnetic_order": "none"}, "notes_on_the_results": {"notes": ["Another cut of this face gives 1.95 J/m², as the mean of its two sides."]}, "run_times": {"this_property": ["The learned potential PET-OMat, first guess at the structure, which DFT may not use (6 atoms): 8 s on 4 vCPUs (Intel Xeon).", "The learned potential PET-OMat, screening and relaxations of candidate slabs, 3 runs (at most 112 atoms): from 24 s (1 face) to 1.9 min (12 faces) on 16 vCPUs, summing to 2.9 min.", "r²SCAN relaxation in a fixed cell, 5 runs (49 k-points, cell with vacuum): from 36 s (18 atoms, 5 steps) to 2.7 min (24 atoms, 6 steps) on 16 vCPUs (Intel Xeon), summing to 7.1 min.", "r²SCAN single point, 7 runs: from 25 s (6 atoms, 1,694 k-points) to 2.3 min (24 atoms, 100 k-points, cell with vacuum) on 16 vCPUs (Intel Xeon), summing to 7.9 min.", "r²SCAN single point (6 atoms, 1,600 k-points): 4.1 min on 4 vCPUs (Intel Xeon).", "Together these used 5.1 vCPU-hours.", "These runs were for 5 cuts of its faces together."]}}